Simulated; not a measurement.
{"material": "amorphous Ta₈₀Ge₂₀ oxide", "nominal_atomic_percent": {"Ge": 5.88, "O": 70.59, "Ta": 23.53}, "how_its_cells_were_made": "The learned potential PET-MAD-S 1.6 cooled 6 melts of about 102 atoms (starting temperature 3800 to 4400 K) at 84 to 97 K/ps, with its pressure corrected to DFT's, to 45% of their starting temperature, and then to 300 K in a few ps. VASP, in r²SCAN+rVV10 without spin, then relaxed each glass's atoms and volume at 0 K. Springs kept the hot anions from pairing. So fast a quench leaves more disorder than a real glass has, and the composition may really crystallise or unmix.", "cell": "Number 5 of 6. One cell's values scatter about the glass's.", "atoms_in_the_cell": {"Ge": 6, "O": 72, "Ta": 24}, "structure": {"method": "A learned potential's quench, last relaxed in r²SCAN+rVV10 by our DFT code.", "cubic_cell_side_angstrom": 11.059, "positions_angstrom": {"Ge": [[7.3, 2.06, 6.96], [9.37, 7.33, 8.36], [8.43, 5.61, 10.72], [10.12, 1.5, 9.98], [0.51, 0.1, 4.4], [1.93, 3.08, 9.75]], "O": [[1.28, 3.46, 2.4], [7.13, 10.82, 5.02], [8.14, 6.56, 9.29], [5.51, 10.87, 1.47], [2.68, 1.14, 1.94], [7.51, 0.46, 7.83], [3.23, 8.8, 2.35], [6.3, 8.52, 1.74], [1.62, 1.49, 4.43], [8.44, 2.03, 9.94], [10.13, 0.55, 8.53], [7.13, 8.72, 8.15], [4.08, 3.85, 2.89], [8.3, 3.51, 7.1], [6.62, 4.04, 1.96], [9.88, 7.85, 4.0], [10.0, 8.87, 8.97], [7.19, 8.28, 5.16], [10.37, 0.26, 0.16], [1.69, 0.53, 8.05], [3.05, 3.25, 5.41], [5.73, 4.11, 5.02], [0.43, 0.35, 6.13], [1.04, 9.56, 4.13], [3.39, 0.68, 6.2], [5.03, 4.58, 7.72], [3.34, 9.39, 8.52], [4.74, 7.56, 7.86], [4.29, 1.1, 3.71], [5.54, 10.03, 6.81], [2.18, 3.1, 7.96], [4.56, 6.17, 4.72], [2.8, 5.93, 6.61], [7.49, 6.5, 0.84], [8.86, 8.96, 0.31], [0.44, 7.59, 10.91], [7.49, 1.88, 2.77], [5.9, 2.35, 10.82], [1.0, 9.98, 9.68], [1.14, 8.7, 7.22], [2.05, 7.11, 3.8], [5.88, 1.75, 5.95], [10.65, 6.11, 8.46], [8.84, 7.64, 6.74], [8.23, 10.22, 2.66], [2.23, 6.76, 9.03], [6.26, 2.45, 8.44], [10.09, 5.33, 0.15], [3.16, 10.26, 0.37], [9.41, 3.11, 1.21], [0.11, 2.85, 9.8], [0.19, 3.01, 6.23], [9.42, 5.45, 5.7], [2.34, 1.52, 10.42], [5.28, 5.59, 10.53], [1.63, 4.59, 10.7], [5.07, 8.23, 10.45], [4.8, 6.48, 2.33], [9.49, 10.02, 6.54], [10.21, 0.69, 3.53], [4.69, 9.75, 4.0], [7.46, 4.18, 10.49], [0.24, 9.17, 1.71], [6.8, 10.08, 10.11], [3.32, 8.41, 5.66], [9.92, 3.84, 3.69], [8.61, 1.87, 5.41], [0.03, 6.13, 2.42], [4.8, 0.13, 9.29], [7.57, 0.75, 0.56], [3.76, 3.5, 9.89], [7.37, 5.93, 3.79]], "Ta": [[5.69, 4.93, 3.35], [0.49, 7.93, 3.1], [10.66, 9.42, 10.99], [4.99, 0.18, 5.42], [9.63, 3.57, 5.65], [7.33, 9.89, 1.04], [8.5, 6.93, 4.89], [7.66, 9.55, 6.56], [3.9, 10.64, 2.23], [2.86, 2.47, 3.23], [4.13, 4.7, 6.08], [8.32, 0.66, 3.82], [3.81, 7.88, 3.97], [0.76, 6.09, 9.94], [10.72, 4.29, 2.06], [5.43, 3.96, 9.54], [7.58, 2.7, 0.91], [0.08, 10.22, 7.74], [2.81, 10.9, 9.76], [5.33, 9.15, 8.79], [6.73, 0.91, 9.69], [2.85, 7.72, 7.44], [1.84, 1.83, 6.59], [5.67, 6.99, 0.69]]}}, "density": {"method": "The volume that VASP's r²SCAN+rVV10 gave after the learned potential's quench.", "known_error": "It was 4% from the measured density (root mean square) in 45 oxide glasses and dense films.", "g_per_cm3": 7.28}, "thermal_conductivity": {"method": "Calculated by the harmonic theory of Allen and Feldman, in r²SCAN+rVV10 without spin, by our plane-wave PAW DFT code. That relaxed the cell's atoms again at its volume, to 0.003 eV/Å, and found its force constants by perturbation theory, at 500 eV and Γ. They were interpolated to 4×4×4 wavevectors, with the long-ranged forces of the Born charges. A mode's diffusivity sums its couplings to the others by the heat flux, and we gave that sum's delta function a Gaussian's standard deviation of 1.1 meV, which is four spacings of the lower half of the modes. The modes have Bose–Einstein statistics, and the structure is frozen at every temperature. Anharmonicity, the long free paths of sound waves, any electrons' heat and a film's interfaces are left out.", "known_error": "It usually reads low, and it failed its check on films. For about 55 bulk oxide glasses at room temperature, it gave a median 0.8 of the measured value, and 0.65 to 1.1 for eight in ten. About a quarter of those were measured as diffusivities, which we multiplied by our own heat capacities. For 19 oxide and nitride films the median was 0.8 too, but that range was 0.5 to 1.6, and it predicted the changes between one laboratory's films no better than assuming none. In–Zn and In–Ga–Zn oxides read 0.45 to 0.75, and no oxide of Hf or Zr could be checked. Other temperatures are nearly unchecked, and the cold values can be much lower still, as Si₃N₄'s was at 100 K.", "at_300_k_w_per_m_k": 0.726, "along_x_y_and_z_at_300_k_w_per_m_k": [0.722, 0.726, 0.73], "by_temperature_w_per_m_k": {"100 K": 0.371, "150 K": 0.504, "200 K": 0.601, "250 K": 0.672, "300 K": 0.726, "400 K": 0.798, "500 K": 0.841, "600 K": 0.868}}, "dielectric_response": {"method": "Perturbation theory in r²SCAN+rVV10 by our DFT code, on a shifted 2×2×2 mesh, with the ions' part from the harmonic modes at Γ. One soft mode can dominate that part in a cell.", "known_error": "These weren't themselves checked against measurements. In 356 oxide cells both constants were a median 2% above those of a method in VASP, whose static constant erred by about 25% against measured oxides. That one was 1.6 to 1.8 times too high for five of nine films with much La or Zr, and only 0.4 to 0.6 of the four highest measured constants, those of Nb₂O₅, SrTa₂O₆, LaLuO₃ and a bismuth borate.", "electronic_dielectric_constant": 4.29, "static_dielectric_constant": 18.1, "mean_born_charges_e": {"Ge": 3.94, "O": -2.42, "Ta": 6.27}}, "run_times": ["r²SCAN+rVV10 relaxation, perturbation theory with a field and Allen–Feldman sums in our DFT code (102 atoms): 692 s on 16 vCPUs (AMD EPYC)."]}